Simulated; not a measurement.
{"formula": "YAlO3", "space_group": "Pnma", "property": "the elastic constants, and the bulk, shear and Young's moduli", "method": {"name": "small strains, starting from the crystal as relaxed in r²SCAN+D3", "program": "our DFT code", "run_in": "r²SCAN+D3", "as_run": ["Our DFT code strained the relaxed crystal, in r²SCAN+D3."], "in_general": "The cell is strained slightly along each independent direction, its atoms are relaxed, and the elastic constants are read from the stresses, in the ground state's own method and magnetic order. The moduli are Hill's means for a dense polycrystal at 0 K. They say how a perfect crystal gives at first, and nothing of when it yields or breaks. Our DFT code, VASP or ABINIT gives the forces and stresses, and our own scripts fit the constants to them. Outside our DFT code they also relax the atoms, and they correct VASP's stress for its cutoff."}, "notes": ["Our DFT code strained the relaxed crystal, in r²SCAN+D3."], "values": {"bulk_modulus_in_GPa": 214, "shear_modulus_in_GPa": 128, "Young's_modulus_in_GPa": 321}, "structure": {"cell": {"a": 5.305, "b": 7.356, "c": 5.166}, "sites": [["Y", "4c", 0.0521, 0.25, 0.4881], ["Al", "4a", 0, 0, 0], ["O", "4c", 0.479, 0.25, 0.5834], ["O", "8d", 0.2069, 0.544, 0.7065]], "relaxed_in": "r²SCAN+D3", "starting_structure": "a calculated one from the Materials Project"}, "notes_on_the_results": {"notes": ["Elastic constants in GPa (atoms relaxed under strains of about 1%, x along a and y in the plane of a and b): C₁₁ = 322, C₁₂ = 138, C₁₃ = 135, C₂₂ = 368, C₂₃ = 150, C₃₃ = 396, C₄₄ = 150, C₅₅ = 110, C₆₆ = 173.", "A polycrystal, by Hill's mean: bulk modulus 214 GPa, shear modulus 128 GPa, Young's modulus 321 GPa, Poisson's ratio 0.25."]}, "run_times": {"this_calculation": ["Our DFT code, r²SCAN+D3 relaxation in a fixed cell for the elastic constants, 7 runs (20 atoms, 96 k-points): from 5 s (1 step) to 28 s (4 steps) on 16 vCPUs, summing to 76 s."]}}